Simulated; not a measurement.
{"material": "Pm-3m CoAl(100) on Ccce AuSn₄(010)", "family": "joints between two conductors", "design": {"substrate": "AuSn4", "film": "CoAl", "fit": 1}, "method": "One abrupt interface between two stoichiometric slabs in vacuum, at 0 K, with the film strained to the substrate. Indices are on the axes of each space group's standard setting. Each crystal was relaxed beforehand in r²SCAN+rVV10 in VASP. The learned potential PET-MAD ranked its faces and endings, and with D3 chose the arrangement, and but for magnetic metals and some other magnets set the film's thinning and inner displacements and each slab's far face, which DFT holds as they are. r²SCAN+rVV10 in our DFT code (PAW, 480 eV, dipole correction) relaxed up to 6 Å on each side of the interface, and the same atoms of each slab alone, for up to three pairs of endings. The values are those of the pair with the highest work of separation less the cost of its two cuts, which is the potential's less what the bare slabs gain in DFT.", "check_against_measurements": {"summary": "The works were compared with published values for 30 pairs. The 6 pairs of solid elements, whose values rest on estimated surface energies, were 0.27 J/m² off (root mean square), but the 24 of a metal on a carbide, nitride or boride, mostly measured as liquid drops and then raised by 28% (the median by which the solid metals' calculated surface energies exceed their liquids' measured surface tensions), were 1.3 J/m² too high on average, and their differences hardly beat predicting none (1.15 against 1.26 J/m²). The work functions of 41 faces, nearly all of elements, were 0.31 eV off, and 0.11 eV too low on average. Works between other compounds, and the distance, are unchecked. About a fifth of the library was added after this comparison: most of its magnets, ordered alloys and semimetals, every crystal of over 24 atoms, and those with Pr, Nd or a noble gas.", "properties": {"work of separation": {"bar": "missed, with an error in a change of 1.18 J/m², against a bar of 0.45 and 1.44 for predicting no change", "least_change_taken_as_resolved": "1.45 J/m²"}, "contact potential": {"bar": "missed, with an error in a change of 0.41 eV, against a bar of 0.30 and 0.82 for predicting no change", "least_change_taken_as_resolved": "0.45 eV"}}}, "warnings": ["Nothing tests how far the two crystals would react in time, or whether this interface could be grown. Other faces, endings or oxygen contents can give very different values."], "caution": "Some of these results are doubtful; see the notes after them.", "substrate": {"formula": "AuSn4", "space_group": "Ccce", "lattice_lengths_A": [6.533, 11.803, 6.516], "face": "(010)", "cells_in_the_ending": 1, "outer_planes_before_relaxing": "Au, Sn₄ at 1.5 Å (the cut goes through a plane of Au₂, and leaves it partly filled, with Au)", "on_the_relaxed_bare_face": "each element's outermost atom lies at a depth of 0.0 Å for Au and 0.4 Å for Sn", "bare_work_function_eV": 4.36}, "film": {"formula": "CoAl", "space_group": "Pm-3m", "lattice_lengths_A": [2.817, 2.817, 2.817], "face": "(100)", "cells_in_the_ending": 1, "outer_planes_before_relaxing": "Co, Al at 1.4 Å, Co at 2.8 Å", "on_the_relaxed_bare_face": "each element's outermost atom lies at a depth of 0.0 Å for Co and 1.2 Å for Al", "note": "The lattice lengths are the unstrained crystal's, and the bare levels the strained film's.", "bare_work_function_eV": 4.09}, "fit": "5 cells of CoAl(100) on 1 of AuSn₄(010), with [02-1] along [001], in 42.6 Å² and 70 atoms; the film is strained by +3.7% and +3.5% in the plane and −1.5% along its normal", "values": {"work_of_separation_J_per_m2": 3.92, "shortest_distance_across_A": 2.6, "contact_potential_eV": -0.26}, "standard_errors": {}, "definitions": {"work_of_separation_J_per_m2": "The energy to part the interface into two relaxed slabs, with the film still strained.", "shortest_distance_across_A": "The shortest distance between an atom of the substrate and one of the film.", "contact_potential_eV": "The film's work function less the substrate's, on the bare faces that join."}, "search": ["the learned potential PET-MAD, with D3's dispersion, relaxed 32 placings of 2 pairs of endings, and has a work of separation of 4.16 J/m² for this one", "AuSn₄ ends, before relaxing and in one cell of its face, in Au, Sn₄ at 1.5 Å (the cut goes through a plane of Au₂, and leaves it partly filled, with Au)", "CoAl ends, before relaxing and in one cell of its face, in Co, Al at 1.4 Å, Co at 2.8 Å"], "other_endings": [], "bonding": "shortest distance across 2.60 Å (Co–Sn, the film's atom first); contacts within 1.17 times their covalent radii and 0.7 Å of both atoms' shortest: Co–Sn 37.6 per nm² at 2.60–2.81 Å, Co–Au 9.4 per nm² at 2.74–2.76 Å", "structure": {"cell_A": [[6.516, 0.0, 0.0], [0.0, 6.533, 0.0], [0.0, 0.0, 38.4]], "symbols": "Au Sn Sn Sn Sn Sn Sn Sn Sn Au Au Sn Sn Sn Sn Sn Sn Sn Sn Au Al Co Al Co Al Co Al Co Al Co Al Co Al Co Al Co Al Co Al Co Al Co Al Co Al Co Al Co Al Co Al Co Al Co Al Co Al Co Al Co Al Co Al Co Al Co Al Co Al Co", "substrate_atoms": 20, "positions_from_the_learned_potential_A": [[6.51, 6.52, 7.58], [4.7, 4.67, 8.03], [1.81, 1.85, 8.02], [4.66, 1.82, 7.97], [1.85, 4.7, 7.96], [5.44, 5.46, 10.83], [1.08, 1.08, 10.83], [4.33, 2.19, 10.86], [2.18, 4.35, 10.86], [0.0, 3.27, 12.38], [3.26, 0.0, 12.38], [5.54, 0.99, 13.87], [1.12, 5.39, 14.03], [4.27, 4.33, 13.9], [2.18, 2.15, 14.01], [5.3, 1.14, 16.8], [0.37, 3.68, 16.79], [4.13, 4.87, 16.81], [1.57, 6.43, 16.82], [2.81, 2.37, 16.74], [1.53, 6.3, 30.82], [2.18, 4.34, 29.56], [1.53, 6.3, 28.11], [2.18, 4.34, 26.75], [1.53, 6.3, 25.37], [2.18, 4.34, 23.98], [1.53, 6.3, 22.61], [2.18, 4.34, 21.24], [1.52, 6.3, 19.85], [2.19, 4.39, 18.51], [2.83, 2.38, 30.82], [3.49, 0.42, 29.56], [2.83, 2.38, 28.11], [3.49, 0.42, 26.75], [2.84, 2.38, 25.37], [3.49, 0.42, 23.98], [2.83, 2.38, 22.6], [3.49, 0.42, 21.24], [2.83, 2.38, 19.8], [3.51, 0.37, 18.51], [5.44, 1.07, 30.82], [6.09, 5.65, 29.56], [5.44, 1.07, 28.11], [6.09, 5.65, 26.75], [5.44, 1.07, 25.37], [6.09, 5.65, 23.98], [5.44, 1.07, 22.61], [6.09, 5.64, 21.24], [5.44, 1.07, 19.86], [6.09, 5.66, 18.44], [0.23, 3.68, 30.82], [0.88, 1.73, 29.56], [0.23, 3.68, 28.11], [0.88, 1.73, 26.75], [0.23, 3.69, 25.37], [0.88, 1.73, 23.98], [0.23, 3.68, 22.61], [0.88, 1.73, 21.24], [0.23, 3.7, 19.84], [0.81, 1.71, 18.52], [4.13, 4.99, 30.82], [4.79, 3.03, 29.56], [4.14, 4.99, 28.11], [4.79, 3.03, 26.75], [4.14, 4.99, 25.37], [4.79, 3.03, 23.98], [4.14, 4.99, 22.61], [4.79, 3.03, 21.24], [4.15, 4.99, 19.86], [4.82, 3.04, 18.51]], "relaxed_positions_A": [[6.51, 6.52, 7.58], [4.7, 4.67, 8.03], [1.81, 1.85, 8.02], [4.66, 1.82, 7.97], [1.85, 4.7, 7.96], [5.44, 5.46, 10.83], [1.08, 1.08, 10.83], [4.33, 2.19, 10.86], [2.18, 4.35, 10.86], [0.0, 3.27, 12.38], [3.26, 0.0, 12.38], [5.56, 1.0, 13.85], [1.1, 5.41, 14.01], [4.27, 4.35, 13.86], [2.19, 2.17, 13.98], [5.25, 1.1, 16.78], [0.3, 3.62, 16.73], [4.07, 4.81, 16.79], [1.51, 6.38, 16.8], [2.75, 2.33, 16.75], [1.47, 6.26, 30.83], [2.12, 4.31, 29.57], [1.47, 6.27, 28.12], [2.13, 4.31, 26.76], [1.47, 6.27, 25.38], [2.13, 4.31, 24.0], [1.47, 6.27, 22.62], [2.12, 4.3, 21.24], [1.46, 6.27, 19.85], [2.11, 4.35, 18.52], [2.77, 2.34, 30.83], [3.43, 0.39, 29.57], [2.78, 2.35, 28.12], [3.43, 0.39, 26.76], [2.78, 2.35, 25.38], [3.43, 0.39, 24.0], [2.77, 2.35, 22.61], [3.42, 0.39, 21.24], [2.76, 2.34, 19.8], [3.45, 0.33, 18.5], [5.38, 1.04, 30.83], [6.03, 5.61, 29.57], [5.38, 1.04, 28.12], [6.04, 5.61, 26.76], [5.38, 1.04, 25.38], [6.04, 5.61, 24.0], [5.38, 1.04, 22.62], [6.03, 5.61, 21.24], [5.38, 1.03, 19.85], [6.02, 5.61, 18.43], [0.17, 3.65, 30.83], [0.82, 1.69, 29.57], [0.17, 3.65, 28.12], [0.82, 1.69, 26.76], [0.17, 3.65, 25.38], [0.82, 1.69, 24.0], [0.17, 3.65, 22.61], [0.82, 1.69, 21.24], [0.16, 3.66, 19.83], [0.75, 1.67, 18.51], [4.08, 4.96, 30.83], [4.73, 3.0, 29.57], [4.08, 4.96, 28.12], [4.73, 3.0, 26.76], [4.08, 4.96, 25.38], [4.73, 3.0, 24.0], [4.08, 4.96, 22.62], [4.73, 3.0, 21.24], [4.08, 4.95, 19.85], [4.75, 3.0, 18.52]], "largest_force_eV_per_A": 0.054}, "notes_on_the_results": {"warnings": ["The joined cell has rearranged, moving an atom of Au in AuSn₄ by 1.9 Å, and another search could end elsewhere."]}, "run_times": ["structure search with the learned potential PET-MAD and D3 (70 atoms): 146 s on 16 vCPUs (AMD EPYC).", "r²SCAN+rVV10 relaxation of a slab in our DFT code, 3 runs (20 to 70 atoms): 34 to 292 s each on 16 vCPUs (AMD EPYC, Intel Xeon).", "r²SCAN+rVV10 single point of a slab in our DFT code, 3 runs (20 to 70 atoms): 28 to 164 s each on 16 vCPUs (AMD EPYC)."]}